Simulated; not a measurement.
{"formula": "ZnB12O14(OH)10", "space_group": "P2_1/c", "property": "an insulator's quasiparticle gap, as photoemission measures it", "method": {"name": "G₀W₀, starting from the crystal as relaxed in r²SCAN+rVV10", "program": "dft", "settings": {"start": "PBE"}, "as_run": ["G₀W₀ from PBE, by the DFT code, on the structure that r²SCAN+rVV10 relaxed in the DFT code, with the screening's full dependence on frequency and without spin–orbit coupling or phonons. G₀W₀'s gap includes the effect of the self-energy's off-diagonal terms."], "by_quantity": ["band gap, least direct gap: G₀W₀ from PBE"], "in_general": "One step of many-body perturbation theory corrects a starting functional's band edges for screened exchange and correlation. Excitons, phonons and spin–orbit coupling, which usually lower absorption edges, are left out. Started from r²SCAN it averaged 0.1 eV above 24 simple solids' measured gaps, and started from HSE06 0.3, scattering by 0.2. Those tests extrapolated the basis, where this calculation takes the DFT code's correction for it, and their errors needn't hold where compact d or f levels form a band edge. None of these tests had the self-energy's off-diagonal terms. The DFT code calculates the quasiparticle levels. Our own scripts extrapolate them in k-points, apply the DFT code's correction for the incomplete basis and the effect of its off-diagonal terms, interpolate the corrections onto the crystal's denser bands, and for heavy atoms may estimate spin–orbit coupling from its effect in r²SCAN.", "caveats": ["One step of GW depends on its start. From PBE it usually leaves gaps too narrow, most with shallow filled d levels, or where it more than doubles PBE's gap."]}, "caution": "Some of these results are doubtful; see the notes after them.", "structure": {"cell": {"a": 11.416, "b": 8.519, "c": 8.615, "beta": 102.65}, "sites": [["Zn", "2a", 0, 0, 0], ["H", "4e", 0.1827, 0.117, 0.3492], ["H", "4e", 0.2093, 0.6421, 0.5066], ["H", "4e", 0.2659, 0.5925, 0.0693], ["H", "4e", 0.3235, 0.2252, 0.7043], ["H", "4e", 0.41, 0.0988, 0.9317], ["B", "4e", 0.0201, 0.247, 0.7511], ["B", "4e", 0.0861, 0.5184, 0.2037], ["B", "4e", 0.1471, 0.2039, 0.557], ["B", "4e", 0.2825, 0.0396, 0.14], ["B", "4e", 0.3512, 0.6011, 0.897], ["B", "4e", 0.4745, 0.5987, 0.7077], ["O", "4e", 0.0106, 0.0775, 0.7678], ["O", "4e", 0.0495, 0.2133, 0.1], ["O", "4e", 0.0842, 0.6762, 0.222], ["O", "4e", 0.1309, 0.202, 0.3812], ["O", "4e", 0.1606, 0.455, 0.116], ["O", "4e", 0.1864, 0.5353, 0.5252], ["O", "4e", 0.2653, 0.2142, 0.1194], ["O", "4e", 0.2751, 0.0033, 0.3042], ["O", "4e", 0.3293, 0.6539, 0.0373], ["O", "4e", 0.3985, 0.0006, 0.1103], ["O", "4e", 0.4196, 0.1422, 0.8295], ["O", "4e", 0.4514, 0.8464, 0.3483]], "relaxed_in": "r²SCAN+rVV10", "starting_structure": "a measured one from the Crystallography Open Database"}, "values": {"band_gap_by_G₀W₀_from_PBE_in_eV": 9.38, "least_direct_gap_by_G₀W₀_from_PBE_in_eV": 9.39, "excess_of_the_least_direct_gap_over_the_band_gap_by_G₀W₀_from_PBE_in_eV": 0}, "notes_on_the_results": {"notes": ["G₀W₀ from PBE, by the DFT code, on the structure that r²SCAN+rVV10 relaxed in the DFT code, with the screening's full dependence on frequency and without spin–orbit coupling or phonons. G₀W₀'s gap includes the effect of the self-energy's off-diagonal terms.", "Band gap by G₀W₀: 9.38 eV, direct, at Γ. Other k-points, in another valley or along a flat band, lie so near an edge in energy that whether the gap is direct is too close to tell. Taken at face value, the valence band is about as high at the zone-boundary point k = (0.5, 0, 0) as at Γ. Here k is in the reciprocal axes of the conventional cell.", "In PBE, G₀W₀'s two edge states lie 5.96 eV apart. With bare exact exchange in place of PBE's exchange and correlation they would lie 17.4 eV apart, so screening and the bands' mixing together take back 8.0 eV. The quasiparticles' weights Z are 0.81 at the top and 0.87 at the bottom.", "Convergence: 8 k-points, with the screening and the empty bands cut off at 100 eV, give an unconverged 8.91 eV between the two states that form the edges once the basis is corrected, but before the bands mix. Extrapolating the mesh, from 4 and 8 points, changes that by −0.01 eV. The DFT code's own correction for the incomplete basis, taken from two further runs on that finer mesh, one without it and one with it and with the program's own choice of bands and screening cutoff, changes it by +0.68 eV. The self-energy's off-diagonal terms, which let the bands mix, are from one more run on that mesh, and change the gap by −0.20 eV. An edge lies between the mesh's points, where the correction is interpolated. The numerical error is about ±0.27 eV, mostly from the basis. That error's share from the basis isn't measured for this crystal, but is taken as 40% of the correction, and at least 0.25 eV. That of the mixing isn't estimated, and is left out.", "Where PBE mixes Zn's filled 3d levels into the valence top, the off-diagonal terms can undo part of that and raise the top, though no second code has checked by how much. The weights Z, the gaps between the same states and any remark on the bands' order are for the states before they mix. The compact d levels of Zn converge very slowly with the basis in GW, so where they form a band edge, the gap rests on the DFT code's correction for that basis, and may be off by a few tenths of an eV. But its accuracy isn't established for Zn, where the error may be larger. Spin–orbit coupling changes r²SCAN's gap by under 0.02 eV.", "The self-energy's off-diagonal terms, which G₀W₀ usually leaves out, are included here. They change its band gap by −0.20 eV, and that figure may be off by an amount that isn't measured for this crystal."], "on_the_method": {"caveats": ["Where PBE mixes Zn's filled 3d levels into the valence top, the off-diagonal terms can undo part of that and raise the top, though no second code has checked by how much. The weights Z, the gaps between the same states and any remark on the bands' order are for the states before they mix. The compact d levels of Zn converge very slowly with the basis in GW, so where they form a band edge, the gap rests on the DFT code's correction for that basis, and may be off by a few tenths of an eV. But its accuracy isn't established for Zn, where the error may be larger.", "The self-energy's off-diagonal terms, which G₀W₀ usually leaves out, are included here. They change its band gap by −0.20 eV, and that figure may be off by an amount that isn't measured for this crystal.", "An edge lies between the mesh's points, where the correction is interpolated. The numerical error is about ±0.27 eV, mostly from the basis. That error's share from the basis isn't measured for this crystal, but is taken as 40% of the correction, and at least 0.25 eV. That of the mixing isn't estimated, and is left out."], "uncertainty_of_the_calculation": {"band gap": "0.27 eV"}}}, "run_times": {"this_calculation": ["G₀W₀@PBE quasiparticle energies with their ground state (94 atoms, 4 k-points, 2,058 bands, 100 eV screening cutoff): 15 min on 16 vCPUs (AMD EPYC).", "G₀W₀@PBE quasiparticle energies with their ground state (94 atoms, 8 k-points, 2,058 bands, 100 eV screening cutoff): 23 min on 60 vCPUs (AMD EPYC).", "G₀W₀@PBE quasiparticle energies without the basis correction, with their ground state (94 atoms, 8 k-points, 2,058 bands, 100 eV screening cutoff): 58 s on 16 vCPUs (Intel Xeon).", "G₀W₀@PBE quasiparticle energies with the basis correction, with their ground state (94 atoms, 8 k-points, 1,209 bands, 100 eV screening cutoff): 59 s on 16 vCPUs (Intel Xeon).", "G₀W₀@PBE quasiparticle energies with the basis correction and off-diagonal terms, with their ground state (94 atoms, 8 k-points, 1,209 bands, 100 eV screening cutoff): 4.6 min on 16 vCPUs (Intel Xeon).", "r²SCAN+rVV10 single point with band energies (94 atoms, 12 k-points, bands at 1 k-point): 26 s on 16 vCPUs (Intel Xeon).", "r²SCAN single point, 2 runs (94 atoms): 16 s (12 k-points) and 46 s (54 k-points) on 16 vCPUs.", "r²SCAN single point with band energies, 2 runs (94 atoms, 12 k-points): 33 s (bands at 21 k-points) and 1.7 min (bands at 60 k-points) on 16 vCPUs.", "r²SCAN+SOC single point with band energies (94 atoms, 12 k-points, with a search for the band edges over many further k-points): 1.7 min on 16 vCPUs (Intel Xeon).", "Together these used 30 vCPU-hours."]}}